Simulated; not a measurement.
{"formula": "RbUO3Cl", "space_group": "P2_1/m", "property": "infrared spectrum", "method": {"name": "r²SCAN, from the harmonic vibrations at Γ and the Born charges", "program": "dft", "known_error": "In our tests of r²SCAN on 200 measured infrared and Raman lines of 41 crystals, half of the frequencies were within 1.6% and nine in ten within 7%, soft ones worst, but no intensity was compared with a measurement."}, "notes": ["By symmetry, the optical modes are 12Ag + 6Bg, seen in Raman spectra alone; and 5Au + 10Bu, seen in infrared spectra alone.", "Only a few kinds of bond are examined in naming a mode's motion, so it may also stretch others.", "The lines are at their harmonic, transverse frequencies. Stability away from Γ wasn't calculated. Intensities are areas, averaged over directions and for a mole of the formula as it's written. A relative one has the largest as 100, and is null where symmetry forbids the line. Brackets give the direction of the field that is absorbed. Only the main shares of the kinetic energy are given.", "In our test on UO₂F₂, two programs' U–O stretches differed by 5 to 7%.", "The values leave out spin–orbit coupling.", "The remaining notes are on the crystal's structure and ground state.", "Where empty 5f levels set the gap, that in r²SCAN can be far narrower than a hybrid functional's, and we haven't tested it against measurement.", "With spin–orbit coupling a gap in r²SCAN is usually too narrow, so it needn't be nearer the real one than the gap without."], "structure": {"cell": {"a": 7.4, "b": 4.121, "c": 8.642, "beta": 104.7}, "sites": [["Rb", "2e", 0.1429, 0.25, 0.249], ["U", "2e", 0.3813, 0.25, 0.8252], ["O", "2e", 0.1594, 0.25, 0.8821], ["O", "2e", 0.5517, 0.25, 0.0845], ["O", "2e", 0.5918, 0.25, 0.7542], ["Cl", "2e", 0.78, 0.25, 0.4196]], "relaxed_in": "r²SCAN", "starting_structure": "a measured one from the Crystallography Open Database"}, "values": {"infrared_active_lines": 15, "strongest_line_cm-1": 374, "its_intensity_km_per_mol": 1269, "total_intensity_km_per_mol": 3522, "highest_polar_longitudinal_frequency_cm-1": 910, "lines": [{"frequency_cm-1": 38, "symmetry": "Ag", "relative_intensity": null, "raman_active": true, "kinetic_energy": "U 44%, Rb 31%"}, {"frequency_cm-1": 47, "symmetry": "Bu (⊥ b)", "relative_intensity": 1, "raman_active": false, "kinetic_energy": "Rb 62%"}, {"frequency_cm-1": 63, "symmetry": "Ag", "relative_intensity": null, "raman_active": true, "kinetic_energy": "Rb 98%"}, {"frequency_cm-1": 65, "symmetry": "Bg", "relative_intensity": null, "raman_active": true, "kinetic_energy": "Rb 82%"}, {"frequency_cm-1": 78, "symmetry": "Au (∥ b)", "relative_intensity": 0, "raman_active": false, "kinetic_energy": "Rb 76%, U 23%"}, {"frequency_cm-1": 78, "symmetry": "Bu (⊥ b)", "relative_intensity": 0, "raman_active": false, "kinetic_energy": "Rb 39%, O 24%, Cl 23%"}, {"frequency_cm-1": 91, "symmetry": "Bg", "relative_intensity": null, "raman_active": true, "kinetic_energy": "U 60%, Cl 20%, Rb 15%"}, {"frequency_cm-1": 95, "symmetry": "Ag", "relative_intensity": null, "raman_active": true, "kinetic_energy": "Rb 61%, U 27%"}, {"frequency_cm-1": 100, "symmetry": "Bu (⊥ b)", "relative_intensity": 3, "raman_active": false, "kinetic_energy": "Rb 55%, Cl 39%"}, {"frequency_cm-1": 106, "symmetry": "Ag", "relative_intensity": null, "raman_active": true, "kinetic_energy": "Cl 72%"}, {"frequency_cm-1": 106, "symmetry": "Au (∥ b)", "relative_intensity": 10, "raman_active": false, "kinetic_energy": "Cl 91%"}, {"frequency_cm-1": 119, "symmetry": "Bg", "relative_intensity": null, "raman_active": true, "kinetic_energy": "Cl 80%, U 18%"}, {"frequency_cm-1": 132, "symmetry": "Ag", "relative_intensity": null, "raman_active": true, "kinetic_energy": "U 68%, O 19%"}, {"frequency_cm-1": 159, "symmetry": "Bu (⊥ b)", "relative_intensity": 2, "raman_active": false, "kinetic_energy": "O 59%, Cl 30%"}, {"frequency_cm-1": 177, "symmetry": "Bu (⊥ b)", "relative_intensity": 11, "raman_active": false, "kinetic_energy": "Cl 76%"}, {"frequency_cm-1": 185, "symmetry": "Ag", "relative_intensity": null, "raman_active": true, "kinetic_energy": "O 83%"}, {"frequency_cm-1": 193, "symmetry": "Ag", "relative_intensity": null, "raman_active": true, "kinetic_energy": "O 68%, Cl 31%"}, {"frequency_cm-1": 200, "symmetry": "Ag", "relative_intensity": null, "raman_active": true, "kinetic_energy": "Cl 60%, O 38%"}, {"frequency_cm-1": 222, "symmetry": "Bg", "relative_intensity": null, "raman_active": true, "kinetic_energy": "O 98%"}, {"frequency_cm-1": 222, "symmetry": "Au (∥ b)", "relative_intensity": 1, "raman_active": false, "kinetic_energy": "O 98%"}, {"frequency_cm-1": 246, "symmetry": "Bu (⊥ b)", "relative_intensity": 5, "raman_active": false, "kinetic_energy": "O 91%"}, {"frequency_cm-1": 263, "symmetry": "Au (∥ b)", "relative_intensity": 38, "raman_active": false, "kinetic_energy": "O 90%"}, {"frequency_cm-1": 268, "symmetry": "Bg", "relative_intensity": null, "raman_active": true, "kinetic_energy": "O 93%"}, {"frequency_cm-1": 270, "symmetry": "Ag", "relative_intensity": null, "raman_active": true, "kinetic_energy": "O 69%, U 25%"}, {"frequency_cm-1": 317, "symmetry": "Bu (⊥ b)", "relative_intensity": 0, "raman_active": false, "kinetic_energy": "O 96%"}, {"frequency_cm-1": 374, "symmetry": "Au (∥ b)", "relative_intensity": 100, "raman_active": false, "kinetic_energy": "O 98%"}, {"frequency_cm-1": 457, "symmetry": "Ag", "relative_intensity": null, "raman_active": true, "kinetic_energy": "O 98%"}, {"frequency_cm-1": 479, "symmetry": "Bu (⊥ b)", "relative_intensity": 33, "raman_active": false, "kinetic_energy": "O 93%"}, {"frequency_cm-1": 555, "symmetry": "Bg", "relative_intensity": null, "raman_active": true, "kinetic_energy": "O 100%"}, {"frequency_cm-1": 768, "symmetry": "Bu (⊥ b)", "relative_intensity": 8, "raman_active": false, "kinetic_energy": "O 98%", "motion": "stretches U–O"}, {"frequency_cm-1": 796, "symmetry": "Ag", "relative_intensity": null, "raman_active": true, "kinetic_energy": "O 99%", "motion": "stretches U–O"}, {"frequency_cm-1": 832, "symmetry": "Ag", "relative_intensity": null, "raman_active": true, "kinetic_energy": "O 88%", "motion": "stretches U–O"}, {"frequency_cm-1": 840, "symmetry": "Bu (⊥ b)", "relative_intensity": 63, "raman_active": false, "kinetic_energy": "O 88%", "motion": "stretches U–O"}]}, "ground_state": {"method": "r²SCAN", "program": "dft", "energy_above_hull_meV_per_atom": 0, "magnetic_order": "none"}, "notes_on_the_results": {"notes": ["The Born charges, as means over directions and each element's atoms, are 1.35 for Rb, 5.37 for U, −1.82 for O and −1.27 for Cl. A line's dipole needn't follow from the mean Born charges, since their principal values run from 4.27 to 7.25 for U, from −4.93 to −0.38 for O and from −1.64 to −0.58 for Cl."]}, "run_times": {"this_property": ["r²SCAN DFPT Γ-point phonons, permittivity and Born charges with their ground state (12 atoms, 72 k-points, 96-point k-mesh for the field's response in a reduced basis, 240-point k-mesh for the sum of the electric susceptibility): 6.8 min on 16 vCPUs (AMD EPYC)."]}}